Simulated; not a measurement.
{"material": "Au on H-terminated diamond(111)", "family": "contacts to diamond", "design": {"semiconductor": "diamond", "face": "(111)", "contact": "Au", "termination": "H"}, "name": "Au on H-terminated diamond(111)", "semiconductor": "diamond", "semiconductor_face": "(111)", "contact": "Au", "contact_structure": "fcc", "contact_space_group": "Fm-3m", "spin": "none, so any magnetic order is left out", "terminating_element": "H", "segregated_element": null, "method": "Periodic cells of alternating semiconductor and contact, each with two interfaces and its own orientation of the contact, which takes the strain. The learned potential PET-MAD chose each cell's endings and arrangement. Our DFT code then relaxed all but the semiconductor's middle in r²SCAN (PAW, 480 eV). A barrier joins r²SCAN's Fermi level to the bulk's HSE06 band edges through the electrostatic potential in that middle, with spin–orbit coupling in the valence edge. It and the interface energy are means of the cell's two interfaces. The interface energy is against the bulk semiconductor and the strained contact, whose strain energy is the learned potential's, at the chemical potentials given, which are in the middle of any range that is left free, and against the pure element for any added atoms. That with no reservoir has each cell at the potentials that favour it least, of those that the two crystals allow. A relaxation has settled once its forces are under 0.12 eV/Å and the next step promises under 0.03 eV, or once they are under 0.35 eV/Å and two steps have gained under 0.03 eV.", "check_against_measurements": {"summary": "This method failed its comparison with measurements on such contacts. Against published hole barriers of 38 contacts on bare or terminated diamond, it was 0.62 eV off (root mean square), and 0.31 eV too high on average. The difference between two contacts or terminations was 0.66 eV off, which ties with the 0.67 eV of predicting none. Compounds and interface energies are unchecked. That comparison came before terminated faces were made to keep their order, and a rerun of most of those cases was no better. The calculated gap is 5.30 eV, against a measured 5.47 (as quoted by Baumann and Nemanich, Journal of Applied Physics 83, 2072, 1998). So these values are this method's, and aren't known to be a real contact's.", "properties": {}}, "notes": ["the interface energy includes the added atoms' binding, against their own gas or crystal, so it can be negative", "every interface is clean and at 0 K; the search lets the outer 3 to 4 Å of each crystal mix, which for a reactive metal can take up most or all of the contact, as that may be only 11 Å thick", "the search is short and can miss the lowest arrangement, and the barriers have no image lowering or band bending", "the k-mesh is shifted to leave out the zone's centre, so states at a band's very edge aren't sampled; a negative barrier means that the Fermi level lies in the band, and its size is rough", "VASP supplied the band edges' small steps from the k-mesh to the true extrema, and the spin–orbit shift", "each face has one terminating atom for each of its outer atoms, and the search favoured arrangements that keep that layer on it under the contact"], "caution": "Some of these results are doubtful; see the notes after them.", "electron_barrier_eV": 4.83, "hole_barrier_eV": 0.47, "hse06_band_gap_eV": 5.3, "interface_energy_J_per_m2": -0.14, "interface_energy_with_no_reservoir_J_per_m2": -0.14, "values_are": "means over the cells", "cells_without_a_result": 0, "barrier_standard_error_eV": 0.1, "barrier_standard_error_is": "from the 0.14 eV by which such a contact's cells usually scatter", "chemical_potentials_against_the_elements_eV": {"C": 0.0, "Au": 0.0}, "cells": [{"contact_face": "(111)", "contact_strains_percent": [-0.3, -0.3], "area_angstrom2": 22.0, "formula": "C72H8Au18", "electron_barrier_eV": 4.83, "hole_barrier_eV": 0.46, "interface_energy_J_per_m2": -0.26, "k_mesh": [6, 6, 1], "largest_force_eV_per_angstrom": 0.125, "relaxation_settled": true, "thickest_mixed_layer_angstrom": 0.0, "contact_atoms": 18, "contact_atoms_over_3.6_angstrom_from_the_semiconductors": 18, "structure_from_the_learned_potential": {"lattice_angstrom": [[5.035, 0.0, 0.0], [-2.518, 4.361, 0.0], [-3.223, 0.766, 37.374]], "species": ["Au", "Au", "Au", "Au", "Au", "Au", "H", "H", "H", "H", "C", "C", "C", "C", "C", "C", "C", "C", "C", "C", "C", "C", "C", "C", "C", "C", "C", "C", "C", "C", "C", "C", "C", "C", "C", "C", "C", "C", "C", "C", "C", "C", "C", "C", "C", "C", "C", "C", "C", "C", "C", "C", "C", "C", "C", "C", "C", "C", "C", "C", "C", "C", "C", "C", "C", "C", "C", "C", "C", "C", "C", "C", "C", "C", "C", "C", "C", "C", "C", "C", "C", "C", "H", "H", "H", "H", "Au", "Au", "Au", "Au", "Au", "Au", "Au", "Au", "Au", "Au", "Au", "Au"], "cartesian_positions_angstrom": [[-1.779, 4.309, -15.044], [0.739, 2.855, -15.044], [3.257, 1.402, -15.044], [1.578, 4.31, -12.578], [-0.94, 2.856, -12.578], [1.578, 1.403, -12.577], [1.26, 0.727, -9.55], [3.778, 0.728, -9.55], [2.52, 2.909, -9.553], [0.003, 2.909, -9.553], [1.258, 0.73, -8.451], [3.779, 0.727, -8.45], [2.517, 2.909, -8.454], [0.002, 2.909, -8.453], [2.52, 1.456, -7.967], [-1.259, 3.635, -7.97], [1.26, 3.634, -7.964], [0.0, 1.456, -7.966], [2.516, 1.448, -6.421], [-1.261, 3.629, -6.424], [1.258, 3.633, -6.418], [-0.0, 1.449, -6.42], [1.258, 2.178, -5.91], [2.514, -0.006, -5.906], [3.775, 2.176, -5.91], [5.036, -0.004, -5.905], [2.515, -0.003, -4.364], [2.514, 4.358, -4.364], [-1.262, 2.178, -4.371], [1.254, 2.177, -4.37], [1.256, 0.725, -3.854], [-0.004, 2.902, -3.855], [3.773, 0.727, -3.854], [2.515, 2.902, -3.855], [1.259, 0.727, -2.313], [0.0, 2.907, -2.313], [3.777, 0.727, -2.313], [2.518, 2.907, -2.313], [2.518, 1.454, -1.799], [1.259, 3.634, -1.799], [0.0, 1.454, -1.799], [-1.259, 3.634, -1.799], [2.518, 1.454, -0.257], [1.259, 3.634, -0.257], [0.0, 1.454, -0.257], [-1.259, 3.634, -0.257], [-1.259, 2.18, 0.257], [-2.518, 4.361, 0.257], [1.259, 2.18, 0.257], [0.0, 4.361, 0.257], [-1.259, 2.18, 1.799], [-2.518, 4.361, 1.799], [1.259, 2.18, 1.799], [0.0, 4.361, 1.799], [0.0, 2.907, 2.313], [1.259, 0.727, 2.313], [2.518, 2.907, 2.313], [3.777, 0.727, 2.313], [0.002, 2.906, 3.853], [1.261, 0.727, 3.856], [2.518, 2.905, 3.854], [3.778, 0.726, 3.855], [-1.258, 3.632, 4.365], [1.26, 3.633, 4.368], [0.001, 1.454, 4.368], [2.52, 1.453, 4.37], [-0.002, 1.455, 5.909], [2.514, 1.454, 5.911], [-1.261, 3.635, 5.906], [1.256, 3.634, 5.907], [-0.003, -0.0, 6.42], [-0.002, 4.359, 6.422], [1.255, 2.182, 6.426], [-1.262, 2.182, 6.421], [2.516, 0.001, 7.969], [0.0, 0.001, 7.966], [1.258, 2.178, 7.972], [-1.26, 2.18, 7.967], [-0.002, 2.907, 8.453], [2.517, 2.908, 8.455], [3.776, 0.727, 8.452], [1.258, 0.725, 8.461], [2.516, 2.908, 9.555], [0.001, 2.909, 9.554], [3.776, 0.728, 9.552], [1.259, 0.727, 9.56], [0.036, 2.17, 12.586], [2.554, 3.623, 12.586], [2.554, 0.716, 12.588], [4.235, 0.711, 15.057], [1.717, 2.164, 15.058], [-0.801, 3.618, 15.058], [0.881, 0.71, 17.489], [3.399, 2.163, 17.489], [0.881, 3.617, 17.489], [1.717, 2.165, 19.911], [-0.801, 3.619, 19.91], [4.235, 0.711, 19.911]]}, "structure_relaxed_in_r2scan": {"lattice_angstrom": [[5.035, 0.0, 0.0], [-2.518, 4.361, 0.0], [-3.219, 0.772, 37.129]], "species": ["Au", "Au", "Au", "Au", "Au", "Au", "H", "H", "H", "H", "C", "C", "C", "C", "C", "C", "C", "C", "C", "C", "C", "C", "C", "C", "C", "C", "C", "C", "C", "C", "C", "C", "C", "C", "C", "C", "C", "C", "C", "C", "C", "C", "C", "C", "C", "C", "C", "C", "C", "C", "C", "C", "C", "C", "C", "C", "C", "C", "C", "C", "C", "C", "C", "C", "C", "C", "C", "C", "C", "C", "C", "C", "C", "C", "C", "C", "C", "C", "C", "C", "C", "C", "H", "H", "H", "H", "Au", "Au", "Au", "Au", "Au", "Au", "Au", "Au", "Au", "Au", "Au", "Au"], "cartesian_positions_angstrom": [[-1.77, 4.317, -14.935], [0.747, 2.863, -14.935], [3.265, 1.41, -14.935], [1.579, 4.306, -12.509], [-0.938, 2.852, -12.509], [1.579, 1.399, -12.508], [1.258, 0.727, -9.564], [3.777, 0.727, -9.567], [2.517, 2.91, -9.561], [0.0, 2.909, -9.57], [1.258, 0.728, -8.46], [3.776, 0.729, -8.463], [2.518, 2.908, -8.458], [-0.001, 2.908, -8.466], [2.518, 1.454, -7.974], [-1.258, 3.635, -7.974], [1.258, 3.635, -7.976], [-0.0, 1.455, -7.975], [2.517, 1.455, -6.425], [-1.261, 3.637, -6.425], [1.26, 3.635, -6.426], [-0.0, 1.454, -6.426], [1.259, 2.181, -5.912], [2.518, 0.001, -5.914], [3.777, 2.182, -5.913], [5.035, 0.001, -5.909], [2.517, 0.0, -4.371], [2.518, 4.361, -4.367], [-1.259, 2.18, -4.37], [1.259, 2.181, -4.37], [1.26, 0.727, -3.854], [0.001, 2.907, -3.855], [3.777, 0.726, -3.856], [2.519, 2.906, -3.855], [1.259, 0.727, -2.313], [0.0, 2.907, -2.313], [3.777, 0.727, -2.313], [2.518, 2.907, -2.313], [2.518, 1.454, -1.799], [1.259, 3.634, -1.799], [0.0, 1.454, -1.799], [-1.259, 3.634, -1.799], [2.518, 1.454, -0.257], [1.259, 3.634, -0.257], [0.0, 1.454, -0.257], [-1.259, 3.634, -0.257], [-1.259, 2.18, 0.257], [-2.518, 4.361, 0.257], [1.259, 2.18, 0.257], [0.0, 4.361, 0.257], [-1.259, 2.18, 1.799], [-2.518, 4.361, 1.799], [1.259, 2.18, 1.799], [0.0, 4.361, 1.799], [0.0, 2.907, 2.313], [1.259, 0.727, 2.313], [2.518, 2.907, 2.313], [3.777, 0.727, 2.313], [-0.001, 2.908, 3.854], [1.258, 0.727, 3.856], [2.517, 2.908, 3.855], [3.775, 0.727, 3.855], [-1.259, 3.634, 4.371], [1.259, 3.634, 4.371], [-0.0, 1.453, 4.369], [2.518, 1.454, 4.369], [0.002, 1.454, 5.912], [2.518, 1.454, 5.912], [-1.258, 3.634, 5.913], [1.259, 3.633, 5.913], [0.001, -0.0, 6.426], [0.002, 4.361, 6.426], [1.261, 2.18, 6.428], [-1.257, 2.179, 6.426], [2.517, -0.001, 7.976], [0.002, -0.001, 7.975], [1.259, 2.18, 7.977], [-1.258, 2.181, 7.975], [0.001, 2.906, 8.465], [2.519, 2.907, 8.464], [3.778, 0.726, 8.46], [1.26, 0.727, 8.464], [2.518, 2.906, 9.568], [0.001, 2.906, 9.568], [3.778, 0.727, 9.563], [1.26, 0.727, 9.568], [0.033, 2.159, 12.604], [2.55, 3.613, 12.604], [2.55, 0.706, 12.605], [4.235, 0.712, 15.036], [1.717, 2.165, 15.036], [-0.801, 3.619, 15.036], [0.877, 0.707, 17.429], [3.395, 2.16, 17.429], [0.877, 3.614, 17.429], [1.724, 2.176, 19.819], [-0.794, 3.63, 19.819], [4.242, 0.722, 19.819]]}}, {"contact_face": "(100)", "contact_strains_percent": [5.7, 1.8], "area_angstrom2": 27.4, "formula": "C100H10Au21", "electron_barrier_eV": 4.83, "hole_barrier_eV": 0.47, "interface_energy_J_per_m2": -0.02, "rough_electron_barriers_at_the_semiconductors_upper_and_lower_faces_from_the_field_in_its_middle_eV": [4.9, 4.76], "k_mesh": [6, 4, 1], "largest_force_eV_per_angstrom": 0.105, "relaxation_settled": true, "thickest_mixed_layer_angstrom": 0.0, "contact_atoms": 21, "contact_atoms_over_3.6_angstrom_from_the_semiconductors": 21, "structure_from_the_learned_potential": {"lattice_angstrom": [[0.0, 4.361, 0.0], [-6.294, -2.18, 0.0], [-0.028, 0.669, 38.305]], "species": ["Au", "Au", "Au", "Au", "Au", "Au", "H", "H", "H", "H", "H", "C", "C", "C", "C", "C", "C", "C", "C", "C", "C", "C", "C", "C", "C", "C", "C", "C", "C", "C", "C", "C", "C", "C", "C", "C", "C", "C", "C", "C", "C", "C", "C", "C", "C", "C", "C", "C", "C", "C", "C", "C", "C", "C", "C", "C", "C", "C", "C", "C", "C", "C", "C", "C", "C", "C", "C", "C", "C", "C", "C", "C", "C", "C", "C", "C", "C", "C", "C", "C", "C", "C", "C", "C", "C", "C", "C", "C", "C", "C", "C", "C", "C", "C", "C", "C", "C", "C", "C", "C", "C", "C", "C", "C", "C", "C", "C", "C", "C", "C", "C", "H", "H", "H", "H", "H", "Au", "Au", "Au", "Au", "Au", "Au", "Au", "Au", "Au", "Au", "Au", "Au", "Au", "Au", "Au"], "cartesian_positions_angstrom": [[-4.602, 2.212, -16.225], [-0.405, 2.212, -16.225], [-2.503, 0.031, -16.217], [-2.501, 2.211, -14.323], [-0.393, 0.032, -14.305], [-4.609, 0.032, -14.307], [-5.039, -0.003, -11.608], [-6.3, -2.181, -11.603], [-2.518, 0.004, -11.6], [-3.789, 2.179, -11.602], [-1.264, 2.176, -11.605], [-5.037, 0.0, -10.503], [-2.52, -0.002, -10.499], [-6.301, -2.181, -10.499], [-3.782, 2.18, -10.499], [-1.26, 2.182, -10.503], [-0.001, 2.907, -10.014], [-5.041, -1.453, -10.015], [-3.778, 0.726, -10.014], [-2.52, 2.905, -10.014], [-1.264, 0.729, -10.016], [-5.039, -1.455, -8.466], [0.0, 2.907, -8.469], [-2.519, 2.91, -8.468], [-3.775, 0.724, -8.468], [-1.261, 0.724, -8.468], [-5.035, 1.45, -7.956], [-2.519, 1.456, -7.956], [-0.003, 1.454, -7.956], [-1.258, 3.631, -7.952], [-3.78, -0.729, -7.954], [-0.004, 1.451, -6.418], [-2.521, 1.455, -6.418], [-5.04, 1.454, -6.416], [-3.78, -0.729, -6.416], [-1.263, 3.633, -6.414], [-3.78, 2.179, -5.903], [-1.261, 2.178, -5.905], [-2.522, 0.001, -5.901], [-5.039, -0.002, -5.903], [-0.005, 4.361, -5.9], [-3.778, 2.178, -4.364], [-5.033, -0.002, -4.362], [-1.259, 2.177, -4.365], [-0.003, -0.004, -4.36], [-2.518, -0.002, -4.361], [-5.038, -1.458, -3.849], [-2.518, 2.904, -3.85], [-3.775, 0.726, -3.848], [0.001, 2.903, -3.848], [-1.261, 0.724, -3.849], [-5.036, -1.454, -2.313], [-2.518, 2.907, -2.313], [-3.777, 0.727, -2.313], [0.0, 2.907, -2.313], [-1.259, 0.727, -2.313], [-3.777, -0.727, -1.799], [-1.259, 3.634, -1.799], [-2.518, 1.454, -1.799], [-5.036, 1.454, -1.799], [0.0, 1.454, -1.799], [-3.777, -0.727, -0.257], [-1.259, 3.634, -0.257], [-2.518, 1.454, -0.257], [-5.036, 1.454, -0.257], [0.0, 1.454, -0.257], [-2.518, 0.0, 0.257], [0.0, 4.361, 0.257], [-1.259, 2.18, 0.257], [-3.777, 2.18, 0.257], [-5.036, 0.0, 0.257], [-2.518, 0.0, 1.799], [0.0, 4.361, 1.799], [-1.259, 2.18, 1.799], [-3.777, 2.18, 1.799], [-5.036, 0.0, 1.799], [-1.259, 0.727, 2.313], [-5.036, -1.454, 2.313], [0.0, 2.907, 2.313], [-2.518, 2.907, 2.313], [-3.777, 0.727, 2.313], [-1.259, 0.723, 3.85], [-5.037, -1.457, 3.849], [-0.001, 2.903, 3.849], [-2.521, 2.906, 3.849], [-3.78, 0.723, 3.849], [-1.26, 3.63, 4.364], [-3.78, -0.73, 4.365], [-0.001, 1.45, 4.364], [-2.52, 1.451, 4.362], [-5.037, 1.45, 4.363], [-1.261, 3.631, 5.905], [-3.782, -0.733, 5.904], [-0.004, 1.446, 5.906], [-2.52, 1.446, 5.905], [-5.038, 1.449, 5.904], [-3.779, 2.175, 6.418], [-2.523, -0.008, 6.418], [-5.04, -0.005, 6.416], [-0.001, 4.354, 6.418], [-1.262, 2.177, 6.416], [-3.782, 2.172, 7.96], [-2.525, -0.007, 7.96], [-0.005, 4.354, 7.96], [-5.041, -0.008, 7.957], [-1.265, 2.171, 7.96], [-3.784, 0.719, 8.443], [-5.039, -1.461, 8.445], [-1.266, 0.718, 8.45], [-0.006, 2.898, 8.448], [-2.524, 2.899, 8.444], [-5.032, -1.461, 9.547], [-3.783, 0.716, 9.546], [-1.262, 0.72, 9.553], [-0.009, 2.898, 9.55], [-2.52, 2.893, 9.55], [-2.533, 2.881, 12.285], [-4.624, 0.699, 12.308], [-0.442, 0.7, 12.308], [-4.63, -1.482, 14.21], [-0.439, 2.879, 14.21], [-2.535, 0.699, 14.217], [-0.436, 0.699, 16.185], [-4.635, 0.699, 16.185], [-2.535, 2.88, 16.186], [-0.436, 2.879, 18.147], [-4.633, -1.482, 18.147], [-2.534, 0.699, 18.146], [-0.436, 0.699, 20.108], [-4.63, 0.699, 20.109], [-2.533, 2.879, 20.109]]}, "structure_relaxed_in_r2scan": {"lattice_angstrom": [[0.0, 4.361, 0.0], [-6.294, -2.18, 0.0], [-0.027, 0.674, 38.087]], "species": ["Au", "Au", "Au", "Au", "Au", "Au", "H", "H", "H", "H", "H", "C", "C", "C", "C", "C", "C", "C", "C", "C", "C", "C", "C", "C", "C", "C", "C", "C", "C", "C", "C", "C", "C", "C", "C", "C", "C", "C", "C", "C", "C", "C", "C", "C", "C", "C", "C", "C", "C", "C", "C", "C", "C", "C", "C", "C", "C", "C", "C", "C", "C", "C", "C", "C", "C", "C", "C", "C", "C", "C", "C", "C", "C", "C", "C", "C", "C", "C", "C", "C", "C", "C", "C", "C", "C", "C", "C", "C", "C", "C", "C", "C", "C", "C", "C", "C", "C", "C", "C", "C", "C", "C", "C", "C", "C", "C", "C", "C", "C", "C", "C", "H", "H", "H", "H", "H", "Au", "Au", "Au", "Au", "Au", "Au", "Au", "Au", "Au", "Au", "Au", "Au", "Au", "Au", "Au"], "cartesian_positions_angstrom": [[-4.605, 2.207, -16.141], [-0.406, 2.207, -16.141], [-2.505, 0.026, -16.138], [-2.505, 2.207, -14.248], [-0.405, 0.027, -14.239], [-4.606, 0.026, -14.239], [-5.036, 0.001, -11.625], [-6.298, -2.179, -11.623], [-2.518, 0.001, -11.621], [-3.777, 2.18, -11.62], [-1.262, 2.182, -11.622], [-5.038, 0.0, -10.517], [-2.518, 0.0, -10.517], [-6.296, -2.179, -10.515], [-3.778, 2.179, -10.515], [-1.261, 2.182, -10.517], [-0.002, 2.908, -10.032], [-5.037, -1.452, -10.031], [-3.778, 0.726, -10.031], [-2.52, 2.908, -10.03], [-1.26, 0.728, -10.031], [-5.036, -1.455, -8.479], [-0.002, 2.909, -8.48], [-2.52, 2.907, -8.479], [-3.777, 0.728, -8.48], [-1.259, 0.727, -8.48], [-5.037, 1.453, -7.968], [-2.518, 1.453, -7.967], [-0.0, 1.455, -7.969], [-1.262, 3.635, -7.968], [-3.779, -0.725, -7.969], [-0.0, 1.453, -6.425], [-2.518, 1.454, -6.424], [-5.036, 1.454, -6.424], [-3.778, -0.726, -6.425], [-1.26, 3.634, -6.424], [-3.778, 2.182, -5.911], [-1.259, 2.18, -5.911], [-2.519, 0.001, -5.912], [-5.037, 0.001, -5.912], [-0.002, 4.36, -5.91], [-3.777, 2.181, -4.368], [-5.035, 0.0, -4.37], [-1.259, 2.181, -4.368], [-0.0, -0.0, -4.368], [-2.518, 0.0, -4.369], [-5.036, -1.453, -3.854], [-2.518, 2.908, -3.854], [-3.777, 0.727, -3.855], [0.0, 2.907, -3.854], [-1.26, 0.727, -3.855], [-5.036, -1.454, -2.313], [-2.518, 2.907, -2.313], [-3.777, 0.727, -2.313], [0.0, 2.907, -2.313], [-1.259, 0.727, -2.313], [-3.777, -0.727, -1.799], [-1.259, 3.634, -1.799], [-2.518, 1.454, -1.799], [-5.036, 1.454, -1.799], [0.0, 1.454, -1.799], [-3.777, -0.727, -0.257], [-1.259, 3.634, -0.257], [-2.518, 1.454, -0.257], [-5.036, 1.454, -0.257], [0.0, 1.454, -0.257], [-2.518, 0.0, 0.257], [0.0, 4.361, 0.257], [-1.259, 2.18, 0.257], [-3.777, 2.18, 0.257], [-5.036, 0.0, 0.257], [-2.518, 0.0, 1.799], [0.0, 4.361, 1.799], [-1.259, 2.18, 1.799], [-3.777, 2.18, 1.799], [-5.036, 0.0, 1.799], [-1.259, 0.727, 2.313], [-5.036, -1.454, 2.313], [0.0, 2.907, 2.313], [-2.518, 2.907, 2.313], [-3.777, 0.727, 2.313], [-1.258, 0.726, 3.856], [-5.035, -1.454, 3.856], [0.0, 2.906, 3.855], [-2.517, 2.907, 3.855], [-3.776, 0.726, 3.856], [-1.259, 3.633, 4.369], [-3.777, -0.727, 4.369], [0.0, 1.453, 4.37], [-2.518, 1.453, 4.369], [-5.036, 1.453, 4.369], [-1.258, 3.633, 5.914], [-3.776, -0.727, 5.913], [0.001, 1.452, 5.914], [-2.517, 1.453, 5.913], [-5.034, 1.453, 5.913], [-3.775, 2.18, 6.425], [-2.517, -0.0, 6.425], [-5.035, 0.0, 6.425], [0.0, 4.36, 6.425], [-1.258, 2.179, 6.425], [-3.776, 2.179, 7.978], [-2.517, -0.002, 7.978], [0.001, 4.361, 7.977], [-5.035, -0.001, 7.976], [-1.257, 2.179, 7.977], [-3.776, 0.725, 8.462], [-5.034, -1.454, 8.463], [-1.258, 0.726, 8.463], [0.002, 2.907, 8.462], [-2.517, 2.906, 8.462], [-5.035, -1.455, 9.567], [-3.778, 0.726, 9.568], [-1.256, 0.726, 9.569], [0.002, 2.907, 9.567], [-2.517, 2.905, 9.57], [-2.533, 2.882, 12.29], [-4.63, 0.702, 12.294], [-0.437, 0.7, 12.294], [-4.631, -1.48, 14.196], [-0.436, 2.88, 14.196], [-2.534, 0.701, 14.198], [-0.434, 0.7, 16.139], [-4.633, 0.7, 16.139], [-2.534, 2.881, 16.139], [-0.435, 2.88, 18.078], [-4.632, -1.481, 18.078], [-2.533, 0.7, 18.076], [-0.436, 0.7, 20.013], [-4.63, 0.7, 20.013], [-2.533, 2.88, 20.013]]}}], "notes_on_the_results": {"notes": ["at hole barriers under 0.59 eV the Fermi level is inside r²SCAN's own valence band, whose holes may hold the barrier up"]}, "run_times": ["structure search with the learned potential PET-MAD, 2 runs (98 to 131 atoms): 981 to 1,010 s each on 16 vCPUs (AMD EPYC).", "r²SCAN relaxation in our DFT code, 2 runs (98 to 131 atoms): 131 to 325 s each on 16 vCPUs (AMD EPYC, Intel Xeon).", "r²SCAN single point in our DFT code, 2 runs (98 to 131 atoms): 111 to 134 s each on 16 vCPUs (AMD EPYC)."]}